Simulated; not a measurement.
{"step": "CHC* → CH* + C*", "face": "tetragonal MoSi₂(110)", "about": "Part of a network of reactions for the thermal atomic layer deposition of MoSi2 on itself. The slab was cut from the crystal at rev-vdW-DF2's lattice (a = 3.215, c = 7.867 Å), and is 6.8 Å thick, with its lowest 50% of atoms held and Mo and Si outermost. In rev-vdW-DF2 its surface energy is 8% above that of the lowest face that was tried, (112), at chemical potentials midway between those of the film's equilibria with its two neighbouring solids. In rev-vdW-DF2's tests of this slab with Cl, CO and an adatom, a finer k-mesh than the energies' moved an energy of adsorption by up to 0.005 eV (0.2%), a wider cell (where the site was the same) by 0.007 eV (0.3%), and more held layers by 0.04 eV (2.1%), where the percentages are of those energies' mean size. The film is taken to be this form of the crystal, though it may grow in another, or be amorphous.", "method": "Plane-wave PAW DFT in our DFT code. rev-vdW-DF2 made the structures and vibrations, from starts that learned potentials proposed, and r²SCAN+rVV10, optB88-vdW and RPBE are single points on those structures. optB88-vdW is close kin to rev-vdW-DF2, so their agreement shows little, and RPBE has no dispersion, so it binds large fragments too weakly. A star marks what is adsorbed. Each fragment is alone in its cell on a clean face, where a film that grows is crowded and rough. Energies are electronic, with no zero-point energy unless they say so. The slab is Mo28Si56, with its lowest 42 atoms held, in a cell of 1.25 nm² by 22.5 Å, with a dipole correction. Its k-mesh is 2×2 shifted for structures and 3×3 for energies, which are extrapolated from a Gaussian smearing of 0.2 eV. Each energy had a search for lower electronic states. rev-vdW-DF2's also tested for a magnet, and the other methods have spin only where it found one. Wavenumbers are with the slab held still, so by the reduced mass the stretch of a bond to one of its atoms is too low, by up to about half where that atom is much the lighter. Reactants and products are each at their lowest found, and apart, from runs that aren't among those timed here. Atoms count as bonded within 1.22 times the sum of their covalent radii plus 0.1 Å, and hollows of different stacking aren't told apart.", "search": "The learned potential PET-MAD began 18 scans and 40 guesses with the bonds half made, and refined the lowest, which it also tried at 24 other places. Another learned potential climbed from 32 copies of the lowest tops. DFT tried 1 of the lowest paths, and a lower one may exist. Moves between sites and conformers are taken to be faster than the step. One calculator jumped between all these structures, which is the likely cause of any warning on its trajectory's energy.", "known_errors": ["Against 15 barriers of small molecules on Ru, Rh, Ir and NiAl, derived from measurements (three are those of functionals that match molecular beams, one of them RPBE), the mean absolute error was 0.41 eV (46% of the mean size) in rev-vdW-DF2, 0.50 (55%) in r²SCAN+rVV10, 0.35 (39%) in optB88-vdW and 0.16 (18%) in RPBE. On average rev-vdW-DF2 put the 7 from the gas 0.56 eV (77%) too low, the 5 splittings on the surface 0.29 eV (31%) too low and the 3 recombinations 0.28 eV (22%) too high. In rev-vdW-DF2, 29 differences between them of over 0.2 eV (0.87 on average) were 58% off, and 86% had the right sign. So rev-vdW-DF2 missed our pass mark (0.2 eV and 25%, with differences under 50% off and 85% right in sign). RPBE met it. Trends between faces are barely tested. No measured case had a halogen, a precursor or a large ligand, or was on Mo or a silicide.", "A random 162 steps were searched again on PET-MAD alone, about three times as hard and from another seed. In rev-vdW-DF2 its top was over 0.1 eV lower (about 14% of a typical barrier) in 24, and that much higher in 11. Only 10 of the lower ones were converged saddles that lead to the products, and those were at most 0.5 eV lower.", "As a test of the program alone, VASP made r²SCAN+rVV10 single points on the same structures for 1099 steps of smaller fragments without spin. Its barriers differed from our DFT code's by a mean 0.004 eV (0.6% of their mean size), and by at most 0.03."], "outcome": "The top is a saddle that was converged on DFT's forces, with a negative curvature along its mode. DFT relaxations from its two sides gave the structures before and after it. Those could stop at 0.05 eV/Å, so either may be a shelf and no true minimum.", "top_above_the_reactants_eV": {"rev-vdW-DF2": 1.16, "r²SCAN+rVV10": 1.09, "optB88-vdW": 1.14, "RPBE": 1.24, "range": "0.15 eV, 13% of their mean size (0.07 eV without RPBE)"}, "reaction_energy_eV": {"rev-vdW-DF2": -0.96, "r²SCAN+rVV10": -1.22, "optB88-vdW": -1.05, "RPBE": -0.81, "range": "0.41 eV, 41% of their mean size (0.26 eV without RPBE)", "signs": "agree"}, "rates": {"about": "By transition-state theory, at kT/h over the highest in free energy of the top and the two sides, with no tunnelling, diffusion or count of equivalent paths. Where two fragments meet, a constant is per site, and is to be multiplied by both coverages. The adsorbate's atoms vibrate harmonically on a rigid slab, with imaginary modes and those under 50 cm⁻¹ raised to that, which understates the entropy of what is loosely bound.", "°C": [200, 300, 400], "forward": {"rev-vdW-DF2_zero_point_change_to_the_top_eV": -0.04, "rev-vdW-DF2_prefactor_over_the_top_at_300_°C_per_s": "6.5e+12", "log10_rate_constant_per_s": {"rev-vdW-DF2": [0.9, 3.0, 4.5], "r²SCAN+rVV10": [1.6, 3.6, 5.0], "optB88-vdW": [1.0, 3.1, 4.6], "RPBE": [0.0, 2.3, 3.9], "range": [1.6, 1.3, 1.1], "range_without_RPBE": [0.7, 0.6, 0.5]}}, "backward": {"rev-vdW-DF2_zero_point_change_to_the_top_eV": -0.04, "rev-vdW-DF2_prefactor_over_the_top_at_300_°C_per_s": "8.6e+12", "log10_rate_constant_per_s": {"rev-vdW-DF2": [-9.2, -5.3, -2.6], "r²SCAN+rVV10": [-11.3, -7.0, -4.0], "optB88-vdW": [-10.1, -6.0, -3.1], "RPBE": [-8.5, -4.7, -2.1], "range": [2.8, 2.3, 1.9], "range_without_RPBE": [2.1, 1.7, 1.4]}}}, "in_rev-vdW-DF2": {"apart": {"CHC*": "C to 1 Mo and 2 Si (×2)", "CH*": "C to 2 Mo and 2 Si", "C*": "C to 2 Mo and 2 Si"}, "along_the_path": {"before": {"eV_against_the_top_on_the_structures_mesh": -0.81, "parting_C1–C2_Å": 1.42, "bonded": "C to 2 Mo and 2 Si; C to 1 Mo"}, "top": {"eV_against_the_top_on_the_structures_mesh": 0.0, "parting_C1–C2_Å": 1.96, "bonded": "C to 2 Mo and 2 Si; C to 1 Mo and 2 Si"}, "after": {"eV_against_the_top_on_the_structures_mesh": -0.87, "parting_C1–C2_Å": 2.83, "bonded": "C to 2 Mo and 2 Si; C to 1 Mo and 2 Si"}}, "at_the_top": {"bonds_to_the_slab_Å": {"C1–Si(s)": [1.83, 1.85], "C1–Mo(s)": [2.23, 2.43], "C2–Si(s)": [1.94, 1.97], "C2–Mo(s)": [2.43]}, "own_bonds_Å": {"C2–H3": 1.09}, "bader_charge_e": -2.87, "bader_charges_e": {"C1": -1.73, "C2": -1.23, "H3": 0.09}, "work_function_eV": {"clean": 4.45, "with_it": 4.47}, "d_band_centre_of_the_bonded_atoms_when_clean_eV": -0.11, "largest_move_of_a_slab_atom_Å": 0.44, "wavenumbers_cm-1": "389i 258 363 457 543 697 765 878 3066", "structure_Å": "C1 0.00 0.00 0.81; C2 1.82 0.62 1.20; H3 1.83 0.69 2.29; Si(s) -1.18 -1.22 0.07; Si(s) 0.68 1.31 -0.26; Mo(s) 1.46 -1.42 -0.08; Mo(s) -1.79 1.40 -0.07; Si(s) 3.31 0.45 -0.02"}}, "run_times": ["a search for a fragment's poses with the learned potential PET-MAD (87 atoms): 145 s on 16 vCPUs (AMD EPYC).", "a search for a step's saddles with the learned potential PET-MAD (87 atoms): 382 s on 16 vCPUs (AMD EPYC).", "rev-vdW-DF2 search for a saddle and its ends in our DFT code, with the learned potential PET-MAD choosing the steps (87 atoms): 421 s on 16 vCPUs (AMD EPYC).", "rev-vdW-DF2 relaxation of a slab in our DFT code (84 atoms): 23 s on 16 vCPUs (AMD EPYC).", "rev-vdW-DF2 single point on a slab in our DFT code, with a search for lower electronic states, 3 runs (84 to 87 atoms): 35 to 324 s each on 16 vCPUs (AMD EPYC, Intel Xeon).", "r²SCAN+rVV10 single point on a slab in our DFT code, with a search for lower electronic states, 2 runs (84 to 87 atoms): 136 to 251 s each on 16 vCPUs (AMD EPYC, Intel Xeon).", "optB88-vdW single point on a slab in our DFT code, with a search for lower electronic states, 2 runs (84 to 87 atoms): 58 to 63 s each on 16 vCPUs (AMD EPYC, Intel Xeon).", "RPBE single point on a slab in our DFT code, with a search for lower electronic states, 2 runs (84 to 87 atoms): 35 to 101 s each on 16 vCPUs (AMD EPYC, Intel Xeon).", "searches for saddles and their ends with a learned potential, and not DFT (87 atoms): 10 s on one shared H100.", "rev-vdW-DF2 force constants of an adsorbate by finite differences in our DFT code (87 atoms): 216 s on 16 vCPUs (AMD EPYC)."]}